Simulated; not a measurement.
{"material": "YAu on InP(001)", "family": "metallic compounds on III–V and II–VI semiconductors", "design": {"semiconductor": "InP", "face": "(001)", "contact": "YAu"}, "name": "YAu on InP(001)", "semiconductor": "InP", "semiconductor_face": "(001)", "contact": "YAu", "contact_structure": "relaxed from COD 1510318", "contact_space_group": "Pm-3m", "spin": "none, so any magnetic order is left out", "terminating_element": null, "segregated_element": null, "method": "Periodic cells of alternating semiconductor and contact, each with two interfaces and its own orientation of the contact, which takes the strain. The learned potential PET-MAD chose each cell's endings and arrangement. Our DFT code then relaxed all but the semiconductor's middle in r²SCAN (PAW, 480 eV). A barrier joins r²SCAN's Fermi level to the bulk's HSE06 band edges through the electrostatic potential in that middle, with spin–orbit coupling in the valence edge. It and the interface energy are means of the cell's two interfaces. The interface energy is against the bulk semiconductor and the strained contact, whose strain energy is the learned potential's, at the chemical potentials given, which are in the middle of any range that is left free, and against the pure element for any added atoms. That with no reservoir has each cell at the potentials that favour it least, of those that the two crystals allow. A relaxation has settled once its forces are under 0.12 eV/Å and the next step promises under 0.03 eV, or once they are under 0.35 eV/Å and two steps have gained under 0.03 eV.", "check_against_measurements": {"summary": "This method failed its comparison with measurements on such contacts. Against 47 published barriers of cleanly laid contacts on III–V crystals, nearly all pure metals and two on an antimony-covered face, it was 0.30 eV off (root mean square), and 0.19 eV too low on average. The difference between two contacts on one crystal was 0.22 eV off, which is worse than the 0.17 eV of predicting none, though the difference between two semiconductors under one metal did beat that. These compounds, the ordered alloys and interface energies are unchecked. So these values are this method's, and aren't known to be a real contact's.", "properties": {}}, "notes": ["every interface is clean and at 0 K; the search lets the outer 3 to 4 Å of each crystal mix, which for a reactive metal can take up most or all of the contact, as that may be only 11 Å thick", "the search is short and can miss the lowest arrangement, and the barriers have no image lowering or band bending", "the k-mesh is shifted to leave out the zone's centre, so states at a band's very edge aren't sampled; a negative barrier means that the Fermi level lies in the band, and its size is rough", "VASP supplied the band edges' small steps from the k-mesh to the true extrema, and the spin–orbit shift"], "caution": "Some of these results are doubtful; see the notes after them.", "electron_barrier_eV": -0.15, "hole_barrier_eV": 1.49, "hse06_band_gap_eV": 1.34, "interface_energy_J_per_m2": -1.07, "interface_energy_with_no_reservoir_J_per_m2": -0.05, "values_are": "means over the cells", "cells_without_a_result": 0, "barrier_standard_error_eV": 0.14, "barrier_standard_error_is": "from the 0.14 eV by which such a contact's cells usually scatter", "chemical_potentials_against_the_elements_eV": {"In": -0.38, "P": -0.38, "Y": -0.94, "Au": -0.94}, "cells": [{"contact_face": "(100)", "contact_strains_percent": [4.2, 4.2], "area_angstrom2": 69.7, "formula": "Au20In32P38Y27", "electron_barrier_eV": -0.15, "hole_barrier_eV": 1.49, "interface_energy_J_per_m2": -1.07, "k_mesh": [4, 4, 1], "largest_force_eV_per_angstrom": 0.064, "relaxation_settled": true, "thickest_mixed_layer_angstrom": 3.7, "contact_atoms": 47, "contact_atoms_over_3.6_angstrom_from_the_semiconductors": 22, "structure_from_the_learned_potential": {"lattice_angstrom": [[8.349, 0.0, 0.0], [0.0, 8.349, 0.0], [-3.977, 0.559, 41.651]], "species": ["Au", "Au", "Au", "Au", "Au", "P", "P", "Y", "Y", "Y", "Y", "Y", "P", "P", "P", "Y", "In", "In", "In", "In", "P", "P", "P", "P", "In", "In", "In", "In", "P", "P", "P", "P", "In", "In", "In", "In", "P", "P", "P", "P", "In", "In", "In", "In", "P", "P", "P", "P", "In", "In", "In", "In", "P", "P", "P", "P", "In", "In", "In", "In", "P", "P", "P", "P", "In", "In", "In", "In", "P", "P", "P", "P", "In", "In", "In", "In", "Y", "P", "P", "P", "P", "P", "Y", "Y", "Y", "Y", "Y", "Au", "Au", "Au", "Au", "Au", "Y", "Y", "Y", "Y", "Y", "Au", "Au", "Au", "Au", "Au", "Y", "Y", "Y", "Y", "Y", "Au", "Au", "Au", "Au", "Au", "Y", "Y", "Y", "Y", "Y"], "cartesian_positions_angstrom": [[1.842, 5.141, -16.24], [5.635, 4.139, -15.416], [8.437, 0.92, -15.697], [2.918, 2.434, -15.816], [4.894, 6.782, -16.107], [0.774, 6.806, -14.698], [4.088, 0.159, -14.318], [8.285, 3.659, -14.372], [6.668, 7.565, -13.714], [4.892, 2.512, -13.09], [1.616, 0.583, -13.04], [3.353, 5.75, -13.619], [2.193, 3.334, -12.65], [6.268, 5.026, -12.661], [7.402, 1.556, -12.244], [8.256, 3.946, -10.926], [2.336, 6.515, -10.658], [5.259, 6.054, -10.389], [2.96, 2.292, -10.26], [5.806, 1.816, -10.086], [2.067, 4.379, -8.966], [6.306, 4.093, -8.868], [2.126, 0.161, -8.982], [6.234, 8.033, -8.869], [4.148, 4.177, -7.336], [4.151, 8.312, -7.389], [0.045, 4.202, -7.312], [0.031, 8.36, -7.487], [4.166, 6.259, -5.896], [4.17, 2.062, -5.924], [0.019, 6.314, -5.924], [-0.002, 2.065, -5.939], [6.262, 2.087, -4.428], [6.262, 6.262, -4.428], [2.087, 2.087, -4.428], [2.087, 6.262, -4.428], [6.262, 4.174, -2.952], [6.262, 0.0, -2.952], [2.087, 4.174, -2.952], [2.087, 0.0, -2.952], [0.0, 8.349, -1.476], [0.0, 4.174, -1.476], [4.174, 8.349, -1.476], [4.174, 4.174, -1.476], [0.0, 2.087, 0.0], [0.0, 6.262, 0.0], [4.174, 2.087, 0.0], [4.174, 6.262, 0.0], [2.087, 6.262, 1.476], [2.087, 2.087, 1.476], [6.262, 6.262, 1.476], [6.262, 2.087, 1.476], [2.087, 0.0, 2.952], [2.087, 4.174, 2.952], [6.262, 0.0, 2.952], [6.262, 4.174, 2.952], [4.174, 4.174, 4.428], [4.174, 8.349, 4.428], [0.0, 4.174, 4.428], [0.0, 0.0, 4.428], [4.189, 6.267, 5.915], [4.225, 2.072, 5.933], [-0.012, 6.258, 5.918], [-0.051, 2.095, 5.931], [6.261, 2.079, 7.502], [6.261, 6.272, 7.394], [2.086, 2.081, 7.279], [2.09, 6.269, 7.337], [6.45, 8.313, 8.969], [6.066, 4.209, 8.938], [2.163, 0.051, 8.896], [2.019, 4.122, 8.87], [4.346, 7.878, 10.314], [8.18, 4.625, 10.251], [0.16, 7.481, 10.375], [4.021, 5.045, 10.352], [2.104, 2.1, 10.951], [4.385, 1.188, 12.39], [8.12, 2.964, 12.329], [1.179, 8.158, 12.708], [3.012, 4.385, 12.665], [6.252, 6.248, 13.275], [6.95, 0.51, 13.481], [3.664, 7.026, 13.529], [0.488, 5.511, 13.342], [5.573, 3.633, 13.421], [2.048, 2.133, 14.152], [7.674, 2.616, 15.686], [2.651, 4.764, 15.593], [4.532, 1.093, 15.652], [1.108, 7.866, 15.623], [5.899, 6.294, 15.775], [3.463, 7.087, 17.305], [0.156, 5.262, 17.052], [5.166, 3.663, 17.131], [1.912, 2.048, 17.505], [6.958, 0.305, 17.342], [6.054, 6.107, 18.786], [2.841, 4.513, 19.096], [7.77, 2.908, 18.979], [4.422, 1.299, 19.132], [1.054, 8.143, 19.294], [3.584, 7.125, 20.764], [0.273, 5.511, 20.482], [5.387, 3.8, 20.64], [1.943, 2.121, 21.095], [6.848, 0.346, 20.906], [5.955, 6.262, 22.51], [2.794, 4.738, 22.274], [7.741, 2.407, 22.747], [4.344, 0.805, 22.769], [1.054, 7.911, 22.586], [3.54, 6.814, 24.445], [0.171, 5.057, 23.816], [5.047, 3.458, 23.896], [1.703, 1.894, 24.911], [6.797, 0.227, 24.662]]}, "structure_relaxed_in_r2scan": {"lattice_angstrom": [[8.349, 0.0, 0.0], [0.0, 8.349, 0.0], [-3.987, 0.537, 41.687]], "species": ["Au", "Au", "Au", "Au", "Au", "P", "P", "Y", "Y", "Y", "Y", "Y", "P", "P", "P", "Y", "In", "In", "In", "In", "P", "P", "P", "P", "In", "In", "In", "In", "P", "P", "P", "P", "In", "In", "In", "In", "P", "P", "P", "P", "In", "In", "In", "In", "P", "P", "P", "P", "In", "In", "In", "In", "P", "P", "P", "P", "In", "In", "In", "In", "P", "P", "P", "P", "In", "In", "In", "In", "P", "P", "P", "P", "In", "In", "In", "In", "Y", "P", "P", "P", "P", "P", "Y", "Y", "Y", "Y", "Y", "Au", "Au", "Au", "Au", "Au", "Y", "Y", "Y", "Y", "Y", "Au", "Au", "Au", "Au", "Au", "Y", "Y", "Y", "Y", "Y", "Au", "Au", "Au", "Au", "Au", "Y", "Y", "Y", "Y", "Y"], "cartesian_positions_angstrom": [[1.84, 5.148, -16.264], [5.609, 4.16, -15.428], [8.411, 0.944, -15.714], [2.963, 2.474, -15.914], [4.901, 6.818, -16.138], [0.739, 6.797, -14.712], [4.095, 0.17, -14.305], [8.274, 3.698, -14.378], [6.673, 7.553, -13.73], [4.894, 2.512, -13.114], [1.611, 0.59, -13.103], [3.36, 5.727, -13.692], [2.184, 3.306, -12.669], [6.228, 5.049, -12.64], [7.384, 1.564, -12.216], [8.228, 3.934, -10.974], [2.361, 6.488, -10.65], [5.274, 6.068, -10.381], [2.91, 2.277, -10.28], [5.785, 1.814, -10.094], [2.073, 4.362, -8.934], [6.308, 4.09, -8.847], [2.129, 0.132, -8.965], [6.231, 8.041, -8.843], [4.152, 4.171, -7.355], [4.148, 8.309, -7.389], [0.044, 4.192, -7.312], [0.031, 8.36, -7.497], [4.165, 6.247, -5.88], [4.172, 2.065, -5.907], [0.015, 6.314, -5.907], [0.003, 2.058, -5.916], [6.262, 2.087, -4.428], [6.262, 6.262, -4.428], [2.087, 2.087, -4.428], [2.087, 6.262, -4.428], [6.262, 4.174, -2.952], [6.262, 0.0, -2.952], [2.087, 4.174, -2.952], [2.087, 0.0, -2.952], [0.0, 8.349, -1.476], [0.0, 4.174, -1.476], [4.174, 8.349, -1.476], [4.174, 4.174, -1.476], [0.0, 2.087, 0.0], [0.0, 6.262, 0.0], [4.174, 2.087, 0.0], [4.174, 6.262, 0.0], [2.087, 6.262, 1.476], [2.087, 2.087, 1.476], [6.262, 6.262, 1.476], [6.262, 2.087, 1.476], [2.087, 0.0, 2.952], [2.087, 4.174, 2.952], [6.262, 0.0, 2.952], [6.262, 4.174, 2.952], [4.174, 4.174, 4.428], [4.174, 8.349, 4.428], [0.0, 4.174, 4.428], [0.0, 0.0, 4.428], [4.184, 6.268, 5.901], [4.231, 2.075, 5.913], [-0.001, 6.26, 5.902], [-0.056, 2.094, 5.91], [6.264, 2.078, 7.522], [6.266, 6.27, 7.398], [2.085, 2.081, 7.278], [2.093, 6.268, 7.362], [6.468, 8.305, 8.95], [6.056, 4.217, 8.913], [2.16, 0.053, 8.878], [2.02, 4.122, 8.854], [4.356, 7.888, 10.306], [8.164, 4.603, 10.26], [0.167, 7.463, 10.39], [4.024, 5.047, 10.381], [2.105, 2.115, 10.957], [4.397, 1.18, 12.36], [8.098, 2.94, 12.302], [1.143, 8.124, 12.724], [3.01, 4.4, 12.692], [6.23, 6.228, 13.136], [6.926, 0.482, 13.55], [3.654, 7.035, 13.542], [0.461, 5.467, 13.382], [5.561, 3.626, 13.439], [2.058, 2.117, 14.145], [7.715, 2.605, 15.739], [2.617, 4.752, 15.601], [4.542, 1.102, 15.697], [1.163, 7.887, 15.637], [5.951, 6.348, 15.666], [3.511, 7.071, 17.266], [0.157, 5.27, 17.052], [5.177, 3.668, 17.101], [1.913, 2.06, 17.495], [6.958, 0.306, 17.349], [6.051, 6.053, 18.777], [2.867, 4.491, 19.097], [7.735, 2.902, 18.929], [4.456, 1.302, 19.098], [1.058, 8.181, 19.336], [3.573, 7.125, 20.762], [0.299, 5.492, 20.472], [5.39, 3.809, 20.639], [1.94, 2.132, 21.105], [6.844, 0.335, 20.939], [5.922, 6.257, 22.515], [2.805, 4.76, 22.247], [7.749, 2.378, 22.783], [4.321, 0.831, 22.762], [1.065, 7.912, 22.582], [3.529, 6.828, 24.446], [0.171, 5.09, 23.824], [5.042, 3.447, 23.925], [1.701, 1.887, 24.898], [6.771, 0.219, 24.686]]}}], "notes_on_the_results": {"notes": ["in cell 1 the two interfaces together are rich in the semiconductor's anions, as the search could choose among a face's endings and add atoms; a real contact with fewer to draw on could have another barrier", "at electron barriers under 0.09 eV the Fermi level is inside r²SCAN's own conduction band, whose electrons may hold the barrier up", "in its cell the two crystals have mixed, so the interface isn't abrupt: the barrier there is that of the mixed layer found, and not of the contact's own crystal and face, and the interface energy includes the heat of that reaction, as far as this thin cell and short search let it go", "the search could add or remove atoms at the chemical potentials given, as if from a reservoir, and the interface energy includes what that gained; had the two crystals been their only source, with pure elements left over, the same cells would give −0.05 J/m², or less if those elements reacted in turn"]}, "run_times": ["structure search with the learned potential PET-MAD, 2 runs (117 to 169 atoms): 668 to 1,036 s each on 16 vCPUs (AMD EPYC).", "r²SCAN relaxation in our DFT code (117 atoms): 117 s on 16 vCPUs (AMD EPYC).", "r²SCAN single point in our DFT code (117 atoms): 543 s on 16 vCPUs (AMD EPYC)."]}